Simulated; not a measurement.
{"formula": "SbOF", "space_group": "Pnma", "property": "point defect", "of": {"defect": "S on F's site"}, "method": {"name": "r²SCAN+rVV10 supercell at one k-point, searched from several starting structures in PBEsol, relaxed in VASP, given its energies by single points in our DFT code, corrected for its size, and set against HSE06's band edges", "program": "VASP 6.6.1 for the supercells' structures, with our DFT code for their energies, our DFT code for the band edges and the permittivity, and pydefect 0.10.1 for the correction", "known_error": "Twenty-four acceptors' levels were 0.26 eV from measured ones on average, and mostly too deep, and localised holes were up to 0.8 eV too deep; formation energies were 0.5 eV off for Schottky and Frenkel pairs, nearly all in halides, and a like calculation of neutral oxygen vacancies was 0.8 eV off. All those tests but the oxygen vacancies' had VASP's energies for the supercells, and not our DFT code's. The cells weren't relaxed again in our DFT code, which would usually change the energies only slightly. A capture's relaxation and emission peak are more sensitive to that."}, "notes": ["Charges from +3 to −1 were calculated, in a supercell of 48 atoms whose images lie 9.8 Å apart. There, at one mean-value k-point, away from Γ, VASP relaxed 14 defect structures with PBEsol, and then, with r²SCAN+rVV10, the best at each charge that the defect held. A relaxation stops, often at its first step in the second functional, once it is predicted to gain under 4 meV more in the first or 8 meV in the second, and that gain is counted. One that runs out of steps may have up to 50 meV left. The size correction (after Kumagai and Oba) uses a static permittivity of 7 to 44 by axis.", "No charge more positive than +3 was calculated, though it may reach one, so a level may be missing, and the formation energy too high. Only the nearest neighbours are listed, so longer bonds may be left out. HSE06 often makes so wide a gap too narrow, by a few tenths of an eV or, in the widest, by over 2 eV, so levels may lie further from one edge or both than is given, and one just inside the true gap may be missed. The edges' error also passes into the formation energies of charged states, and of those with a shallow or localised carrier.", "The remaining notes are on the crystal's structure and ground state.", "The gap in r²SCAN+rVV10 is typically 20 to 30% too narrow, by our tests."], "caution": "Some of these results are doubtful; see the notes after them.", "values": {"host_band_gap_eV": 4.18, "stable_charges": [3, 1, 0, -1], "further_charges_may_be_stable": true, "transition_levels": [{"charges": "+3/+1", "above_valence_band_eV": 0.53, "below_conduction_band_eV": 3.65}, {"charges": "+1/0", "above_valence_band_eV": null, "below_conduction_band_eV": null}, {"charges": "0/-1", "above_valence_band_eV": 1.29, "below_conduction_band_eV": 2.9}], "formation_energy_with_fermi_level_at_valence_band_top_eV": {"+3": null, "+1": null, "0": 1.42, "-1": 2.71}, "formation_energy_with_fermi_level_in_mid_gap_eV": 0.62, "growth_for_these_energies": {"favours_the_defect": "most", "chemical_potentials_from_elements_at_0_K_eV": {"S": -0.12, "F": -3.17}, "in_equilibrium_with": ["solid Sb₃O₂F₅ from the Materials Project", "solid SbO₂ from the Materials Project", "solid Sb₂S₃ from the Materials Project"]}, "unpaired_electrons": {"+3": null, "+1": null, "0": 1, "-1": 0}, "capture_of_a_carrier": {"charge_before": 0, "captures": "electron", "zero_phonon_line_eV": 2.9, "relaxation_energy_eV": 0.68, "mean_phonon_energy_meV": 48, "huang_rhys_factor": 14.3, "classical_barrier_to_nonradiative_capture_eV": 1.81, "emission_peak_if_radiative_eV": 2.22, "emission_width_at_300_K_eV": 0.5}}, "structure": {"cell": {"a": 8.861, "b": 4.074, "c": 5.36}, "sites": [["Sb", "4c", 0.0718, 0.25, 0.2188], ["O", "4c", 0.4426, 0.25, 0.5891], ["F", "4c", 0.2666, 0.25, 0.0428]], "relaxed_in": "r²SCAN+rVV10", "starting_structure": "a measured one from the Crystallography Open Database"}, "ground_state": {"method": "r²SCAN+rVV10", "program": "our DFT code", "energy_above_hull_meV_per_atom": 0, "magnetic_order": "none"}, "notes_on_the_results": {"notes": ["Aligned by the mean electrostatic potential, HSE06's valence-band top lies 0.38 eV below r²SCAN+rVV10's, and its conduction-band bottom 0.31 eV above r²SCAN+rVV10's, whose gap is 3.50 eV with the supercell's settings. These values leave out spin–orbit coupling, which narrows the ground state's gap by 0.03 eV. Unless it is said below, a deep level stays put while those edges move, so its depth changes by that edge's shift.", "The formation energies and levels are from single points in our DFT code with r²SCAN+rVV10, at the same k-point, on the structures that VASP relaxed: the perfect cell's and the defect's at charges of +3, +2, +1, 0 and −1, and also as the trapped hole distorts it. The elements' energies are our DFT code's too, as the chemical potentials are. The structures, the spins, the orbitals that decide which states count and the relaxation that follows a capture are VASP's. So are r²SCAN's own gap and band edges above, and the energy by which the perfect crystal traps a carrier, which therefore compares only roughly with the energies here.", "The level (+3/+1) is where those two charges cross, but the charge +2 may be stable between them, since its electron might trap itself in so polar a crystal, and no distortion that would trap it was calculated. The charge of +1 may not be stable at all, since the state at a charge of +2 may lie lower. The level (+1/0) isn't settled, since if the localised hole comes out too deep, it comes out too near the valence band. At the level (0/−1) the hole is localised on a single S (one with 4 Sb neighbours), though it is at the point of spreading. Its energy is taken from the orbital that it empties, in the distorted cell with that orbital filled, since r²SCAN would spread it out, and moves with the valence-band top from r²SCAN to HSE06.", "At a charge of −1, it has 2 Sb at 2.36 to 2.84 Å and 1 O at 2.84 Å, where F had 2 Sb at 1.97 to 2.99 Å and 1 O at 2.89 Å, and lies 0.3 Å off the site. At a charge of +1, it has 2 Sb at 2.35 to 2.77 Å, where F had 1 Sb at 1.97 Å, and lies 1.5 Å off the site. At a charge of +3, it has 2 Sb at 2.44 to 2.50 Å and 1 O at 2.93 Å, where F had 1 Sb at 1.97 Å and 1 O at 2.77 Å (of which 1 Sb is now 3.14 Å away), and lies 1.2 Å off the site, and 2 F atoms have moved 0.6 to 0.8 Å off their sites. At a charge of 0 the defect has the localised hole. 53% of its orbital is on one S, with 18% in all on two Sb nearby. The S's 4 bonds to Sb, of 2.36 to 2.95 Å, lengthen by between 0.04 and 0.12 Å.", "At a charge of 0 the defect can capture an electron from the conduction-band bottom, which frees 2.90 eV. The atoms then move, by 2.4 amu^½ Å in mass-weighted distance, and give 0.68 eV to phonons, so the emission peaks at 2.22 eV. Of that relaxation, 0.38 eV is the correction for the cell's size, mostly for the ions' polarisation beyond it. The motion and its forces are only those within the cell. By the forces that set off that motion, the phonons' mean energy is 48 meV, and so the Huang–Rhys factor is 14. That makes the band 0.42 eV wide at half its height in the cold, and 0.50 eV at 300 K. The two states' parabolas cross 1.8 eV up, which is the classical barrier to capture without light. Any error in HSE06's gap passes into these energies. Stiff modes rule the phonons' mean energy, so the Huang–Rhys factor is a lower bound. The electron is taken from its band's edge, though by this method it first traps itself in this crystal, by 0.73 eV, which would lower the zero-phonon line by as much. In our tests in GaN, this method's emission peaks were 0.15 to 0.9 eV too low.", "A state at a charge of +2 isn't counted, since this method can't put a further, loosely held hole on the same footing as the trapped first one.", "By this method a hole also traps itself in the perfect crystal, by perhaps 0.21 eV, so no more than the rest of its depth binds it to the defect.", "F₂ and O₂ are taken as no richer than at 1000 K and 1 bar, and all else is at 0 K. With the Fermi level near enough to the valence-band top, or less than 1.47 eV below the conduction-band bottom, its energy is below zero, so it would form until it had pushed the Fermi level back.", "With two or more holes, this defect may have a lower structure than the search found, since the atoms around it can then bond or move in more ways than were tried. So the values that this is likeliest to change aren't given, and the others are for the structures that were found."]}, "run_times": {"this_property": ["Our DFT code, r²SCAN single point, 2 runs (12 atoms): 7 s (48 k-points) and 9 s (180 k-points) on 4 vCPUs (AMD EPYC).", "Our DFT code, r²SCAN single point with band energies, 4 runs (12 atoms): from 9 s (48 k-points, bands at 6 k-points) to 19 s (48 k-points, bands at 84 k-points) on 4 vCPUs (AMD EPYC), summing to 52 s.", "Our DFT code, HSE06 single point with band energies (12 atoms, 32 k-points, bands at 3 k-points): 36 s on 16 vCPUs (AMD EPYC).", "Our DFT code, r²SCAN DFPT Γ-point phonons, permittivity and Born charges with their ground state (12 atoms, 48 k-points, further k-points of its own for the field's response): 24 s on 16 vCPUs (AMD EPYC).", "pydefect, finite-size charge corrections, 20 runs: 2 to 4 s each on 4 vCPUs, summing to 47 s.", "Our DFT code, r²SCAN+rVV10 single point, 7 runs (48 atoms, 1 k-point): from 11 s to 40 s (spin-polarised) on 4 vCPUs (Intel Xeon), summing to 2.9 min.", "Our DFT code, r²SCAN+rVV10 single point with band energies, 2 runs (12 atoms, 108 k-points): 8 s (bands at 4 k-points) and 27 s (bands at 14 k-points) on 4 vCPUs (Intel Xeon).", "Its runs, timed or not, include those on the perfect crystal, and any on an element, but not those behind its hull of competing phases."]}}